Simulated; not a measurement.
{"formula": "BaSm2CuO5", "space_group": "Pnma", "property": "the electronic and static permittivities, Born charges and optical vibrations at Γ", "method": {"name": "the dielectric response, starting from the crystal as relaxed in PBE+D3", "program": "Our DFT code and perhaps", "run_in": "PBE+D3", "as_run": ["Our DFT code calculated the response to a field by perturbation theory in PBE+D3, for the relaxed crystal, in its magnetic order and averaged over that order's domains."], "by_quantity": ["birefringence: PBE+D3, of the electrons alone, at long wavelengths; in size", "refractive index: PBE+D3, of the electrons alone, at long wavelengths"], "in_general": "Perturbation theory gives the electronic permittivity and, except in most magnets, the Born charges. Where it can't take the ground state's functional, another stands in. Harmonic vibrations give the ions' part. Against measurements, r²SCAN's electronic permittivity was typically 5% off (HSE06's 2%), at worst 31% high or 66% low, and the top frequency 3%. Across 120 crystals, r²SCAN's static permittivity was typically 4% off below 20, and 21% above. Our DFT code gives the electrons' response and force constants. A repeat uses VASP. Our own scripts take slopes where runs give only forces or Berry phases, impose symmetry and sum rules, find the modes, and apply Gonze and Lee's formulas.", "caveats": ["In our tests r²SCAN's ε∞ was 7% above measurement in GaAs, but 29% in Cu₂O, whose band edge has d states.", "Our PAW files hold the 4f electrons of Sm in the core, as those of a trivalent ion, so its 4f moments and levels are left out unless a method treats that shell by name."]}, "caution": "Some of these results are doubtful; see the notes after them.", "structure": {"cell": {"a": 12.362, "b": 5.756, "c": 7.303}, "sites": [["Ba", "4c", 0.093, 0.25, 0.0687], ["Sm", "4c", 0.212, 0.25, 0.6121], ["Sm", "4c", 0.4256, 0.25, 0.8953], ["Cu", "4c", 0.3389, 0.25, 0.2818], ["O", "4c", 0.4029, 0.25, 0.5753], ["O", "8d", 0.0669, 0.5102, 0.6676], ["O", "8d", 0.2269, 0.0072, 0.3495]], "relaxed_in": "PBE+D3", "starting_structure": "a measured one from the Crystallography Open Database"}, "values": {"electronic_permittivity": 6.71, "static_permittivity": null, "refractive_index": 2.59, "birefringence": 0.544, "lowest_optical_vibration_at_Γ_in_cm⁻¹": null, "highest_vibration_at_Γ_without_the_longitudinal_shift_in_cm⁻¹": null, "highest_vibration_at_Γ_with_the_longitudinal_shift_in_cm⁻¹": null}, "notes_on_the_results": {"notes": ["Our DFT code calculated the response to a field by perturbation theory in PBE+D3, for the relaxed crystal, in its magnetic order and averaged over that order's domains.", "Electronic permittivity ε∞, with the ions held: 7.67 along a, 7.50 along b and 4.95 along c, with a mean of 6.71. Well below the gap and above the vibrations, the mean gives a refractive index of 2.590, and the birefringence is 0.544. In PBE+D3, whose gaps are usually too narrow, the least direct gap is only 0.87 eV, so the index and the figures that follow from it may be too large. In our tests r²SCAN's ε∞ was 7% above measurement in GaAs, but 29% in Cu₂O, whose band edge has d states.", "Born charges in e, as means over directions, with their range over an element's sites: Ba +2.83, Sm +3.81 to +4.25, Cu +1.53, O −2.67 to −2.42.", "The run for the vibrations at Γ was stopped at our time limit, so neither they nor the static permittivity are given."], "on_the_method": {"caveats": ["In PBE+D3, whose gaps are usually too narrow, the least direct gap is only 0.87 eV, so the index and the figures that follow from it may be too large."]}}, "run_times": {"this_calculation": ["Our DFT code, PBE+D3 DFPT Γ-point phonons, permittivity and Born charges with their ground state, unfinished (72 atoms, 32 k-points, spin-polarised): 15 h on 32 vCPUs (AMD EPYC).", "Our DFT code, PBE+D3 DFPT permittivity and Born charges with their ground state (72 atoms, 32 k-points, 144-point k-mesh for the field's response in a reduced basis, spin-polarised): 42 min on 32 vCPUs (AMD EPYC).", "Together these used 502 vCPU-hours."]}}